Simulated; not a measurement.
{"formula": "Li3Tm3ZrS8", "space_group": "R-3m", "property": "effective masses", "method": {"name": "r²SCAN without spin–orbit coupling or phonons, as the bare bands' conductivity masses, averaged over each edge's carriers at 300 K", "program": "Our DFT code and BoltzTraP2 26.3.1", "known_error": "We have no test with 4f electrons in the core, and in our tests against HSE06 with spin–orbit coupling, r²SCAN's mean masses were 8% off for the electrons of 12 semiconductors and 13% off for the holes of nine, which were mostly too light."}, "notes": ["A carrier's mass is the harmonic mean over directions.", "The distance to the next band is the least at one k-point, among the states within 0.1 eV of the edge.", "Real 4f levels, which are left out, can lie within the gap, and then take the place of a band edge.", "Coordinates of k are in the reciprocal axes of the conventional cell.", "The remaining notes are on the crystal's structure and ground state.", "Tm is calculated as trivalent, with its 4f electrons held in the core, so their moment and levels are left out. Its PAW file is pslibrary's, regenerated with an added f projector that was set by agreement with VASP.", "Tm's empty 4f level may really lie below the conduction band, and narrow the gap.", "The gap in r²SCAN is typically 20 to 30% too narrow, by our tests."], "values": {"electron_mass_mₑ": 0.71, "electron_masses_by_direction_mₑ": {"in the ab plane": 0.6, "along c": 1.1}, "electron_density_of_states_mass_mₑ": 0.72, "effective_density_of_conduction_states_at_300_K_per_cm3": 1.5e+19, "conduction_bottom_at": "Γ", "distance_to_the_next_conduction_band_eV": 0.06, "hole_mass_mₑ": 1.0, "hole_masses_by_direction_mₑ": {"in the ab plane": 2.1, "along c": 0.51}, "hole_density_of_states_mass_mₑ": 3.2, "effective_density_of_valence_states_at_300_K_per_cm3": 1.4e+20, "valence_top_at": "near k = (0.12, 0.09, 0.05)", "distance_to_the_next_valence_band_eV": 0.01}, "structure": {"cell": {"a": 7.653, "c": 18.418}, "sites": [["Li", "9d", 0.5, 0, 0.5], ["Tm", "9e", 0.5, 0, 0], ["Zr", "3a", 0, 0, 0], ["S", "6c", 0, 0, 0.251], ["S", "18h", 0.1602, 0.8398, 0.0798]], "relaxed_in": "r²SCAN", "starting_structure": "a calculated one from the Alexandria database"}, "ground_state": {"method": "r²SCAN", "program": "our DFT code", "energy_above_hull_meV_per_atom": 1, "magnetic_order_without_4f_moments": "none"}, "run_times": {"this_property": ["Our DFT code, r²SCAN single point with band energies, 2 runs (15 atoms, 3×3×3 k-mesh): 8 s (bands at 1 k-point) and 12 s (bands at 32 k-points) on 4 vCPUs (Intel Xeon).", "Our DFT code, r²SCAN single point with band energies, 5 runs (15 atoms, 3×3×3 k-mesh): from 9 s (bands at 71 k-points) to 21 s (bands at 320 k-points) on 16 vCPUs (Intel Xeon), summing to 87 s.", "BoltzTraP2, band interpolation and Boltzmann transport (15 atoms, 6 bands, 505 irreducible k-points): 13 s on 4 vCPUs (AMD EPYC).", "Together these used 25 vCPU-minutes."]}}